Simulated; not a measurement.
{"formula": "Sc6RhCu2", "space_group": "Immm", "property": "plasma frequency and Fermi velocity", "method": {"name": "r²SCAN", "program": "The DFT code and BoltzTraP2 26.3.1", "known_error": "In our tests on 28 metals, its plasma frequencies missed the measured ones by 13% in the median and were mostly too high, most of all in the magnets Fe and FeSn, at 1.7 and 2.6 times the measured."}, "notes": ["BoltzTraP2 interpolated the bands from 729 irreducible k-points. The sums over the Fermi surface are at 300 K, without spin–orbit coupling. The plasma frequency is Drude's, unscreened. All electrons are taken to have one mean free path λ, which isn't calculated. Correlations that make electrons heavier are left out."], "values": {"plasma_frequency_eV": 1.86, "rms_fermi_velocity_1e5_m_per_s": 1.88, "resistivity_times_mean_free_path_1e-16_ohm_m2": 29.2, "lowest_plasma_frequency_eV": 1.67, "highest_plasma_frequency_eV": 1.99, "resistivity_times_mean_free_path_along_best_axis_1e-16_ohm_m2": 25.0, "resistivity_times_mean_free_path_along_worst_axis_1e-16_ohm_m2": 35.9}, "structure": {"cell": {"a": 8.687, "b": 8.803, "c": 9.177}, "sites": [["Sc", "8l", 0, 0.1793, 0.2589], ["Sc", "8m", 0.3265, 0, 0.2832], ["Sc", "8n", 0.2578, 0.1923, 0], ["Rh", "2a", 0, 0, 0], ["Rh", "2b", 0, 0.5, 0.5], ["Cu", "4f", 0.3706, 0.5, 0], ["Cu", "4g", 0, 0.3585, 0]], "relaxed_in": "r²SCAN", "starting_structure": "a calculated one from the Alexandria database"}, "ground_state": {"method": "r²SCAN", "program": "dft", "energy_above_hull_meV_per_atom": 37, "magnetic_order": "none"}, "notes_on_the_results": {"notes": ["The plasma frequency is 1.99 eV along c, 1.90 along a and 1.67 along b, with a root mean square of 1.86. On their own k-mesh, these sums have 0.73 states per eV and atom at the Fermi level.", "The resistivity times λ is 25.0 × 10⁻¹⁶ Ω m² along c, 28.6 along a and 35.9 along b, with a harmonic mean of 29.2."]}, "run_times": {"this_property": ["r²SCAN single point with band energies, 7 runs (18 atoms, 5×5×5 k-mesh): from 21 s (bands at 46 k-points) to 71 s (bands at 729 k-points) on 16 vCPUs, summing to 4.8 min.", "BoltzTraP2, band interpolation and Boltzmann transport, 4 runs (18 atoms): from 4 s (10 bands, 125 irreducible k-points) to 9 s (9 bands, 729 irreducible k-points) on 4 vCPUs (AMD EPYC), summing to 23 s.", "Together these used 79 vCPU-minutes."]}}